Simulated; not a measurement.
{"formula": "CaFe4As3", "space_group": "Pnma", "property": "plasma frequency and Fermi velocity", "method": {"name": "r²SCAN", "program": "The DFT code and BoltzTraP2 26.3.1", "known_error": "In our tests on 28 metals, its plasma frequencies missed the measured ones by 13% in the median and were mostly too high, most of all in the magnets Fe and FeSn, at 1.7 and 2.6 times the measured."}, "notes": ["BoltzTraP2 interpolated the bands from 304 irreducible k-points. The sums over the Fermi surface are at 300 K, without spin–orbit coupling. The plasma frequency is Drude's, unscreened. All electrons are taken to have one mean free path λ, which isn't calculated. Correlations that make electrons heavier are left out.", "These are the figures of the magnetic order that is given, and can change much with that order.", "The remaining notes are on the crystal's structure and ground state.", "r²SCAN puts the magnetic metals Cr, Fe and Co too low in energy beside many of their compounds, so one that has been made can seem unstable, most of all where that element is among its competing phases.", "In square sheets of Fe in tetrahedra, r²SCAN gives moments that are too large, and often a gap. Real crystals with such sheets are mostly metals, with smaller moments or, as in FeSe and LiFeAs, no magnetic order.", "r²SCAN can give a metal moments that are too large, or that the real one lacks, and can choose the wrong order."], "structure": {"cell": {"a": 11.844, "b": 3.875, "c": 11.566}, "sites": [["Ca", "4c", 0.1538, 0.25, 0.0766], ["Fe", "4c", 0.1949, 0.25, 0.7927], ["Fe", "4c", 0.1781, 0.25, 0.383], ["Fe", "4c", 0.4368, 0.25, 0.9741], ["Fe", "4c", 0.4739, 0.25, 0.1884], ["As", "4c", 0.1422, 0.25, 0.5921], ["As", "4c", 0.3981, 0.25, 0.7639], ["As", "4c", 0.39, 0.25, 0.3837]], "relaxed_in": "r²SCAN", "starting_structure": "a measured one from the Crystallography Open Database"}, "values": {"plasma_frequency_eV": 1.67, "rms_fermi_velocity_1e5_m_per_s": 1.87, "resistivity_times_mean_free_path_1e-16_ohm_m2": 36.1, "lowest_plasma_frequency_eV": 1.12, "highest_plasma_frequency_eV": 2.29, "resistivity_times_mean_free_path_along_best_axis_1e-16_ohm_m2": 20.6, "resistivity_times_mean_free_path_along_worst_axis_1e-16_ohm_m2": 64.4}, "ground_state": {"method": "r²SCAN", "program": "dft", "energy_above_hull_meV_per_atom": 5, "magnetic_order": "antiferromagnetic"}, "notes_on_the_results": {"notes": ["The plasma frequency is 2.29 eV along b, 1.35 along a and 1.12 along c, with a root mean square of 1.67. On their own k-mesh, these sums have 0.50 states per eV and atom at the Fermi level.", "The resistivity times λ is 20.6 × 10⁻¹⁶ Ω m² along b, 52.9 along a and 64.4 along c, with a harmonic mean of 36.1."]}, "run_times": {"this_property": ["r²SCAN single point with band energies, 8 runs (32 atoms, 162 k-points, spin-polarised): from 1.7 min (bands at 45 k-points) to 4.5 min (bands at 160 k-points) on 16 vCPUs (AMD EPYC), summing to 26 min.", "BoltzTraP2, band interpolation and Boltzmann transport, 3 runs (32 atoms, 28 bands): from 3 s (45 irreducible k-points) to 5 s (304 irreducible k-points) on 4 vCPUs (AMD EPYC), summing to 12 s.", "Together these used 6.9 vCPU-hours."]}}